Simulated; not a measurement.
{"formula": "BaIrSi", "space_group": "Cmce", "property": "electric field gradients and quadrupole couplings", "method": {"name": "r²SCAN", "program": "dft", "known_error": "These runs use's own PAW data, which differ from the ground state's."}, "notes": ["The gradients are for atoms at rest. Vzz is the tensor's principal value of largest size. A coupling is the size of eQVzz/h, for the isotope's tabulated quadrupole moment Q (Stone, IAEA, INDC(NDS)-0833, 2021).", "Spin–orbit coupling is left out, which can move the gradients at and beside Ir. In our tests it moved some heavy elements' by next to nothing, and Bi's in Bi₂Se₃ by over half."], "caution": "Some of these results are doubtful; see the notes after them.", "structure": {"cell": {"a": 10.29, "b": 7.849, "c": 7.834}, "sites": [["Ba", "8d", 0.1889, 0, 0], ["Ir", "8f", 0, 0.1284, 0.371], ["Si", "8f", 0, 0.1664, 0.6662]], "relaxed_in": "r²SCAN", "starting_structure": "a calculated one from the Alexandria database"}, "values": {"sites": {"Ba": {"Vzz_1e21_V_per_m2": -9.91, "asymmetry": 0.27, "isotope": "137Ba", "quadrupole_coupling_size_MHz": 56.5, "highest_NQR_line_MHz": 28.6}, "Ir": {"Vzz_1e21_V_per_m2": 29.5, "asymmetry": 0.71, "Vzz_axis": "along a", "isotope": "191Ir", "quadrupole_coupling_size_MHz": 582, "highest_NQR_line_MHz": 315}, "Si": {"Vzz_1e21_V_per_m2": 7.0, "asymmetry": 0.99}}}, "ground_state": {"method": "r²SCAN", "program": "dft", "energy_above_hull_meV_per_atom": 0, "magnetic_order": "none"}, "notes_on_the_results": {"notes": ["By Löwdin's projections in the DFT code, Ir's d orbitals hold 8.18 electrons, and dxy + dx²−y² − (dxz + dyz)/2 − dz² is −0.23, with z along the axis of Vzz. These counts move charge from anions to cations, so they compare only between sites with like neighbours, and to about 0.03 electron. A positive imbalance makes Vzz more positive, but uneven p orbitals, which aren't counted, often outweigh it.", "The gradient at Ir is less sure than the known error says.", "At Ba and Si, a coarser mesh of k-points may change the gradient by up to a quarter, or by 0.04 × 10²¹ V/m² where it is small.", "Where the asymmetry is near 1, Vzz's sign and axis say little.", "The remaining notes are on the crystal's structure and ground state.", "Learned potentials relaxed some other structures of this formula and put them higher, and DFT didn't calculate them, so one may still be lower."]}, "run_times": {"this_property": ["r²SCAN single point with electric field gradients (12 atoms, 576 k-points): 77 s on 4 vCPUs (Intel Xeon).", "r²SCAN single point with electric field gradients on a coarser k-mesh as a check (12 atoms, 300 k-points): 63 s on 4 vCPUs (Intel Xeon).", "r²SCAN single point (12 atoms, 300 k-points): 13 s on 16 vCPUs (AMD EPYC).", "Together these used 13 vCPU-minutes."]}}